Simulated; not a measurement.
{"formula": "NiCoTe6", "space_group": "R-3", "property": "relaxed structure and formation energy", "method": {"name": "r²SCAN", "program": "dft", "known_error": "On compounds other than oxides and halides in our tests, it missed measured formation enthalpies by 0.06 eV per atom and volumes by 1.6% on average. Its competing phases and elements may have used any of our builds. Put on one zero, their energies agreed within 0.13 meV per atom in nine of ten, but about one magnetic run in fifty ended in another state."}, "notes": ["A learned potential took the relaxation's first steps, and DFT finished it. No distortion of lower symmetry was looked for, except any that an order of spins or orbitals brings, so the crystal may be unstable against one.", "The values with spin–orbit coupling rest on a further run, with no atom moved. All the others leave it out.", "The hull is built from a list of measured and predicted phases of these elements, in the same method. Most of those were relaxed by a learned potential and then loosely by DFT, which in a few left the potential's cell as it was.", "In our tests the cohesive energies of 22 transition metals missed by 0.4 eV per atom on average, and a compound carries its elements' errors in proportion.", "The states at the Fermi level are averaged over about 0.1 eV.", "The formation energy is relative to ferromagnetic fcc Ni, ferromagnetic fcc Co (lower in r²SCAN than its usual form) and trigonal Te.", "Our list of phases has no other structure of this formula, so none was compared."], "values": {"formation_energy_eV_per_atom": -0.037, "energy_above_hull_meV_per_atom": 117, "cohesive_energy_eV_per_atom": 2.91, "band_gap_eV": 0.0, "states_at_fermi_level_per_eV_per_atom": 0.59, "unenhanced_sommerfeld_coefficient_mJ_per_K2_per_mol_of_atoms": 1.38, "density_g_per_cm3": 7.72, "volume_Å3_per_atom": 23.74, "magnetic_order": "none", "formation_energy_with_spin_orbit_eV_per_atom": -0.038, "band_gap_with_spin_orbit_eV": 0.0, "states_at_fermi_level_with_spin_orbit_per_eV_per_atom": 0.61, "dimensions_of_bonding": 3, "is_polar": false, "nearest_neighbours_Å": {"Co–Te": 2.55, "Ni–Te": 2.6}, "neighbours": {"Ni": "6 Te at 2.60 Å [NiTe₆ octahedron, angles 83 to 97°]", "Co": "6 Te at 2.55 Å [CoTe₆ octahedron, angles 84 to 96°]", "Te": "1 Co at 2.55 Å and 1 Ni at 2.60 Å (Co–Te–Ni 125°)"}, "lowest_mixture_of_other_formulas": [{"formula": "NiCoTe4", "space_group": "P2/m", "share_of_atoms": 0.75, "formation_energy_eV_per_atom": -0.205, "structure_is_from": "the Materials Project"}, {"formula": "Te", "share_of_atoms": 0.25}], "energy_above_that_mixture_meV_per_atom": 117}, "structure": {"cell": {"a": 6.465, "c": 15.739}, "sites": [["Ni", "3a", 0, 0, 0], ["Co", "3b", 0, 0, 0.5], ["Te", "18f", 0.0057, 0.3178, 0.2498]], "relaxed_in": "r²SCAN", "before_relaxation": {"source": "a calculated one from the Alexandria database", "space_group": "R-3", "cell": {"a": 6.472, "c": 15.813}, "sites": [["Ni", "3a", 0, 0, 0], ["Co", "3b", 0, 0, 0.5], ["Te", "18f", 0.0065, 0.3167, 0.2501]]}}, "notes_on_the_results": {"notes": ["Through its 6 Te, Ni shares corners with 6 Co. Through its 6 Te, Co shares corners with 6 Ni.", "No lower state came from starting with parallel or opposed spins. The first, coarse run had moments, which died in the relaxation."]}, "run_times": {"relaxation_and_ground_state": ["The learned potential PET-OMat, first guess at the structure, which DFT may not use (8 atoms): 9 s on 4 vCPUs (Intel Xeon).", "r²SCAN single point, 7 runs (8 atoms): from 14 s (6×6×6 k-mesh, light settings) to 33 s (8×8×8 k-mesh) on 4 vCPUs (AMD EPYC), summing to 2.8 min.", "r²SCAN single point, 6 runs (16 atoms, 108 k-points, spin-polarised, light settings): 13 to 39 s each on 16 vCPUs (AMD EPYC), summing to 2.5 min.", "r²SCAN relaxation, 6 runs (spin-polarised): from 18 s (8 atoms, 6×6×6 k-mesh, 6 steps) to 1.9 min (16 atoms, 108 k-points, 7 steps) on 16 vCPUs (AMD EPYC), summing to 5.0 min.", "r²SCAN single point with band energies (8 atoms, 6×6×6 k-mesh, bands at 172 k-points): 8 s on 16 vCPUs (AMD EPYC).", "r²SCAN single point with density of states (8 atoms, 98 k-points, 784-point k-mesh for the density of states): 14 s on 16 vCPUs (AMD EPYC).", "r²SCAN+SOC single point with density of states (8 atoms, 98 k-points, 784-point k-mesh for the density of states): 31 s on 16 vCPUs (AMD EPYC).", "Together these used 2.4 vCPU-hours."]}}